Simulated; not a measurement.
{"formula": "Ca3Sb4", "space_group": "Cmcm", "property": "relaxed structure and formation energy", "method": {"name": "r²SCAN+rVV10", "program": "dft"}, "notes": ["A learned potential took the relaxation's first steps, and DFT finished it. No distortion of lower symmetry was looked for, except any that an order of spins or orbitals brings, so the crystal may be unstable against one.", "The values with spin–orbit coupling rest on a further run, with no atom moved. All the others leave it out.", "The hull is built from a list of measured and predicted phases of these elements, in the same method. Most of those were relaxed by a learned potential and then loosely by DFT, which in a few left the potential's cell as it was.", "The states at the Fermi level are averaged over about 0.1 eV.", "A label such as Ca1 counts that element's sites, in the structure's order.", "The formation energy is relative to fcc Ca and rhombohedral Sb.", "Our list of phases has no other structure of this formula, so none was compared."], "values": {"formation_energy_eV_per_atom": -0.88, "energy_above_hull_meV_per_atom": 56, "cohesive_energy_eV_per_atom": 3.43, "band_gap_eV": 0.0, "states_at_fermi_level_per_eV_per_atom": 0.39, "unenhanced_sommerfeld_coefficient_mJ_per_K2_per_mol_of_atoms": 0.92, "density_g_per_cm3": 4.91, "volume_Å3_per_atom": 29.31, "magnetic_order": "none", "formation_energy_with_spin_orbit_eV_per_atom": -0.882, "band_gap_with_spin_orbit_eV": 0.0, "states_at_fermi_level_with_spin_orbit_per_eV_per_atom": 0.4, "dimensions_of_bonding": 3, "is_polar": false, "nearest_neighbours_Å": {"Sb–Sb": 3.06, "Ca–Sb": 3.16}, "neighbours": {"Ca1": "7 Sb (1 at 3.16, 4 at 3.21 and 2 at 3.48 Å) [2 more Sb at 4.12 Å]", "Ca2": "8 Sb at 3.25 to 3.45 Å", "Sb1": "4 Sb at 3.20 Å and 4 Ca at 3.25 Å", "Sb2": "2 Sb at 3.06 Å and 7 Ca (1 at 3.16, 4 at 3.31 and 2 at 3.48 Å)", "Sb3": "3 Sb (1 at 3.06 and 2 at 3.20 Å) and 6 Ca at 3.21 to 3.45 Å"}, "shortest_distances_of_other_pairs_Å": {"Ca–Ca": 3.98}, "lowest_mixture_of_other_formulas": [{"formula": "Ca2Sb3", "space_group": "Pnna", "share_of_atoms": 0.714, "formation_energy_eV_per_atom": -0.874, "structure_is_by_analogy": true}, {"formula": "CaSb", "space_group": "P-62m", "share_of_atoms": 0.286, "formation_energy_eV_per_atom": -1.09, "structure_is_by_analogy": true}], "energy_above_that_mixture_meV_per_atom": 56}, "structure": {"cell": {"a": 4.338, "b": 11.773, "c": 16.071}, "sites": [["Ca", "4c", 0, 0.0765, 0.25], ["Ca", "8f", 0, 0.3416, 0.0964], ["Sb", "4a", 0, 0, 0], ["Sb", "4c", 0, 0.8082, 0.25], ["Sb", "8f", 0, 0.366, 0.6087]], "relaxed_in": "r²SCAN+rVV10", "before_relaxation": {"source": "a calculated one from the Alexandria database", "space_group": "Cmcm", "cell": {"a": 4.35, "b": 11.954, "c": 16.196}, "sites": [["Ca", "4c", 0, 0.0755, 0.25], ["Ca", "8f", 0, 0.3415, 0.0971], ["Sb", "4a", 0, 0, 0], ["Sb", "4c", 0, 0.8078, 0.25], ["Sb", "8f", 0, 0.3669, 0.6076]]}}, "notes_on_the_results": {"notes": ["The relaxed crystal is itself among the listed phases, one from Alexandria.", "No lower state came from starting with parallel or opposed spins."], "on_the_method": {"known_error": "On compounds with a large volume per atom in our tests, it missed measured formation enthalpies by 0.06 eV per atom and volumes by 1.7% on average. Its competing phases and elements may have used any of our builds. Put on one zero, their energies agreed within 0.13 meV per atom in nine of ten, but about one magnetic run in fifty ended in another state."}}, "run_times": {"relaxation_and_ground_state": ["The learned potential PET-MAD, first guess at the structure, which DFT may not use (14 atoms): 11 s on 4 vCPUs (AMD EPYC).", "r²SCAN+rVV10 single point, 2 runs (14 atoms): 26 s (96 k-points, light settings) and 47 s (24 k-points, spin-polarised) on 4 vCPUs (Intel Xeon).", "r²SCAN+rVV10 single point, 8 runs: from 8 s (14 atoms, 96 k-points, spin-polarised, light settings) to 55 s (28 atoms, 48 k-points, spin-polarised, light settings) on 16 vCPUs, summing to 4.0 min.", "r²SCAN+rVV10 relaxation (14 atoms, 120 k-points, 6 steps): 36 s on 16 vCPUs (Intel Xeon).", "r²SCAN+rVV10 single point with band energies (14 atoms, 120 k-points, bands at 112 k-points): 14 s on 16 vCPUs (Intel Xeon).", "r²SCAN+rVV10 single point with density of states (14 atoms, 54 k-points, 432-point k-mesh for the density of states): 30 s on 16 vCPUs (Intel Xeon).", "r²SCAN+rVV10+SOC single point with density of states (14 atoms, 54 k-points, 432-point k-mesh for the density of states): 46 s on 16 vCPUs (AMD EPYC).", "Together these used 1.7 vCPU-hours."]}}